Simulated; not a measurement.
{"material": "amorphous SiO₂/largely crystalline HfO₂ with an oxide layer of 75% Be and 25% Ca", "family": "dipole layers between amorphous silica and largely crystalline hafnia", "design": {"dopant": "Be", "codopant": "Ca", "share": 25}, "added_cations_1e14_per_cm2": {"Be": 5.44, "Ca": 1.81}, "method": "Learned potentials made this structure. NEP89 quenched the two films, and PET-MAD relaxed them, and then, with every mass set to 25 u, melted the middle of the stack at 5000 K, held it at 3200 K for 4.5 ps, cooled it to 1400 K in 9 ps and then to 100 K, and relaxed it. r²SCAN at 500 eV (PAW, Γ point, dipole correction) then relaxed it for up to 12 steps, towards 0.12 eV/Å. Atoms tagged 0 stayed where the potentials put them, and those tagged 2 moved as one body. The undoped stacks' and crystalline oxides' values were calculated beforehand in the DFT code, with the same PAW files. A threshold shift is the vacuum step of a blank, which is the same stack with a layer of HfO₂, less this stack's.", "check_against_measurements": "This method missed its check: for six elements, differences between mean shifts were 0.32 V off, where 0.25 was allowed and predicting no change gives 0.44. That supports a large change's direction, and not its size. The other quantities are unchecked. No measured shift was compared for Be. No measured shift was compared for Ca.", "limits": "There is no silicon channel, gate metal or fixed charge, and the layer was put at the interface by hand. The potentials have no explicit long-range electrostatics. PET-MAD's energies favour large dipoles more than r²SCAN's do, so it probably exaggerates differences between layers. The slab's free faces can set its gap. The melt's height is fixed by an assumed volume for each oxide, which the added thickness mostly repeats.", "note": "This is one small glass. Its step scatters from glass to glass by 0.6 to 1.2 V, depending on the layer, so only the mean of many is a prediction. A state's shares are as the DFT code divides it among the atoms, and another division would give other shares.", "zero_of_the_shifts": "The blank only adds HfO₂ to HfO₂, which should shift nothing, yet its vacuum step lies 0.26 ± 0.05 V from that of the stack with no layer, for an unknown cause. So the zero of these shifts is unsure by about that much, and those from the blank were mostly more negative than the measured ones. This layer's mean shift is negative from the blank and positive from the stack with no layer, so the calculation doesn't show which way it moves a threshold.", "threshold_shift_of_all_cells_V": {"mean": -0.222, "standard_error": 0.069, "cells": 128, "mean_from_the_stack_with_no_layer": 0.042}, "r2SCAN": {"vacuum_step_hafnia_less_silica_eV": -1.551, "slab_gap_eV": 3.947, "highest_filled_state_shares": {"O": 0.94, "Si": 0.0, "Hf": 0.06, "Be": 0.0, "Ca": 0.0}, "lowest_empty_state_shares": {"O": 0.39, "Si": 0.0, "Hf": 0.61, "Be": 0.0, "Ca": 0.0}, "threshold_shift_V": 0.585, "largest_force_left_eV_per_angstrom": 0.107, "dopants": {"Be": {"effective_coordination_number": 3.59, "oxygen_bond_angstrom": 1.606, "share_of_its_oxygens_on_Si": 0.61, "share_of_its_oxygens_on_Hf": 0.56}, "Ca": {"effective_coordination_number": 4.85, "oxygen_bond_angstrom": 2.354, "share_of_its_oxygens_on_Si": 0.6, "share_of_its_oxygens_on_Hf": 0.5}}, "Si_O_Si_bridges": 40, "oxygens_on_one_Si": 16, "O_O_bonds": 0}, "HSE06_on_that_structure": {"vacuum_step_hafnia_less_silica_eV": -1.654, "slab_gap_eV": 5.008}, "structure_from_the_learned_potentials": {"cell_angstrom": [10.5, 10.5, 28.0], "elements": "O Si Si Si O O O Si O O O O O O O Si O O Si Si O O Si O O Si O O Si O Si O Si O Si O O O Si O O O O O Si Si O O O Si O O O O Si O O Si O O O O O Si O Si O Si Si Si O O O O Hf O O O Hf Hf O Hf O Hf Hf O O Hf O O O O Hf O O O O Hf Hf O O O Hf O O Hf O O O O Hf O Hf Hf O O Hf Hf Hf O O O O O O O O O Hf O O Hf Hf Hf Hf O O O O Hf O O O O O Be O O Be Ca O Be Be Be Ca Be O O O O", "tags": "0001010110010101001110110111000101111000000100001001010101111010110001011212121111122222121211121222222211212221121212112122121111212212112221111111111111111111", "positions_angstrom": [[7.743, 0.365, 5.682], [9.655, 6.299, 8.301], [7.18, 1.645, 6.557], [3.057, 9.558, 14.592], [1.966, 5.513, 5.884], [2.69, 3.836, 9.793], [10.245, 7.582, 7.516], [2.592, 9.562, 10.44], [7.838, 4.933, 14.873], [6.762, 8.245, 5.488], [7.498, 1.3, 8.135], [9.407, 0.438, 10.283], [8.402, 5.485, 7.651], [2.79, 1.494, 12.877], [0.429, 5.288, 8.223], [8.065, 0.588, 11.194], [3.124, 0.401, 6.909], [3.268, 7.054, 7.647], [2.375, 0.529, 17.33], [1.876, 5.339, 12.643], [4.976, 7.168, 12.452], [9.973, 4.476, 5.931], [3.965, 6.905, 11.208], [3.884, 10.392, 11.068], [5.882, 6.712, 7.475], [9.668, 6.639, 11.497], [9.299, 8.088, 11.952], [7.081, 10.072, 10.287], [1.796, 0.036, 7.779], [5.55, 1.588, 6.358], [4.544, 6.226, 8.233], [1.344, 0.009, 11.054], [3.195, 3.532, 8.325], [9.397, 6.51, 9.884], [8.211, 4.487, 13.325], [0.472, 1.508, 13.37], [0.63, 6.125, 12.003], [1.057, 1.199, 8.673], [6.973, 10.341, 8.684], [4.412, 6.795, 5.349], [4.245, 4.676, 7.851], [9.366, 8.758, 5.497], [4.045, 2.17, 8.434], [3.163, 5.501, 11.561], [7.913, 9.271, 6.077], [8.308, 4.665, 6.253], [7.144, 5.593, 5.45], [2.264, 9.379, 8.824], [2.183, 3.281, 15.092], [2.872, 6.86, 6.069], [5.365, 10.351, 8.326], [4.735, 6.576, 9.82], [7.734, 9.245, 7.726], [5.127, 3.656, 10.947], [6.051, 6.814, 5.864], [0.234, 2.52, 10.894], [7.751, 3.126, 6.227], [6.172, 2.828, 11.78], [2.408, 2.149, 17.654], [5.168, 2.37, 16.689], [1.474, 3.787, 12.737], [1.903, 3.441, 7.313], [3.595, 8.153, 15.164], [0.908, 4.65, 6.79], [2.841, 8.056, 10.989], [4.105, 0.676, 12.49], [0.64, 10.018, 6.808], [0.274, 8.526, 6.316], [4.538, 0.976, 7.476], [0.368, 1.144, 10.168], [1.712, 7.989, 5.679], [7.445, 2.112, 11.066], [3.606, 0.164, 18.337], [2.206, 5.818, 20.83], [1.062, 3.585, 16.771], [10.179, 2.323, 20.624], [1.012, 10.333, 17.786], [2.207, 9.319, 20.833], [7.925, 2.584, 18.631], [5.589, 5.777, 18.452], [7.722, 5.832, 17.554], [9.716, 5.853, 18.513], [7.657, 3.385, 16.806], [3.673, 9.317, 22.23], [6.337, 0.574, 21.129], [7.452, 2.326, 20.831], [4.925, 5.824, 20.646], [6.337, 7.572, 21.129], [1.861, 9.613, 13.557], [4.968, 0.571, 22.603], [9.337, 3.329, 13.294], [7.783, 4.074, 22.647], [9.604, 9.942, 17.427], [6.214, 3.8, 19.023], [3.938, 7.396, 18.476], [7.45, 9.324, 20.834], [2.63, 5.838, 13.98], [3.673, 2.317, 22.231], [8.93, 2.323, 22.211], [10.222, 7.573, 22.578], [7.781, 0.575, 22.646], [10.178, 5.822, 20.624], [3.672, 5.818, 22.228], [4.924, 9.323, 20.647], [9.03, 8.018, 17.502], [4.462, 2.379, 18.5], [2.525, 7.567, 22.647], [7.3, 1.855, 14.686], [2.525, 4.068, 22.646], [4.968, 7.569, 22.604], [1.093, 0.568, 21.111], [8.968, 4.087, 19.12], [4.763, 6.702, 14.532], [1.093, 4.068, 21.109], [5.973, 0.766, 19.021], [2.524, 0.567, 22.651], [7.226, 7.608, 16.562], [8.93, 5.822, 22.211], [2.468, 5.985, 18.368], [5.514, 6.433, 16.53], [10.223, 4.069, 22.579], [5.414, 1.595, 12.545], [10.22, 0.572, 22.579], [4.968, 4.071, 22.605], [6.392, 7.622, 18.995], [4.926, 2.324, 20.648], [10.242, 2.201, 16.126], [6.652, 7.798, 14.594], [5.087, 9.266, 18.551], [6.23, 9.306, 16.908], [2.207, 2.316, 20.833], [9.309, 1.478, 14.57], [1.092, 7.569, 21.109], [8.928, 9.322, 22.211], [6.241, 3.372, 15.356], [7.452, 5.823, 20.832], [2.307, 5.304, 16.53], [0.895, 7.15, 18.883], [7.783, 7.572, 22.645], [6.337, 4.073, 21.13], [10.178, 9.322, 20.624], [4.649, 4.67, 14.879], [8.712, 0.771, 18.462], [8.519, 5.66, 12.266], [8.947, 10.242, 15.577], [1.469, 0.406, 12.794], [4.419, 10.139, 13.752], [6.727, 3.823, 12.989], [2.959, 4.686, 15.13], [6.551, 10.294, 14.792], [3.933, 4.477, 18.514], [8.413, 4.746, 16.422], [1.927, 2.588, 13.715], [0.161, 2.896, 12.362], [7.238, 8.245, 12.293], [3.714, 4.148, 10.793], [8.026, 0.056, 12.714], [1.069, 4.44, 18.787], [9.978, 4.967, 16.702], [2.798, 0.088, 15.838]]}, "structure_after_r2SCAN": {"cell_angstrom": [10.5, 10.5, 28.0], "elements": "O Si Si Si O O O Si O O O O O O O Si O O Si Si O O Si O O Si O O Si O Si O Si O Si O O O Si O O O O O Si Si O O O Si O O O O Si O O Si O O O O O Si O Si O Si Si Si O O O O Hf O O O Hf Hf O Hf O Hf Hf O O Hf O O O O Hf O O O O Hf Hf O O O Hf O O Hf O O O O Hf O Hf Hf O O Hf Hf Hf O O O O O O O O O Hf O O Hf Hf Hf Hf O O O O Hf O O O O O Be O O Be Ca O Be Be Be Ca Be O O O O", "tags": "0001010110010101001110110111000101111000000100001001010101111010110001011212121111122222121211121222222211212221121212112122121111212212112221111111111111111111", "positions_angstrom": [[7.743, 0.365, 5.682], [9.655, 6.299, 8.301], [7.18, 1.645, 6.557], [3.058, 9.715, 14.471], [1.966, 5.513, 5.884], [2.678, 3.832, 9.787], [10.245, 7.582, 7.516], [2.579, 9.639, 10.42], [7.798, 5.106, 14.71], [6.762, 8.245, 5.488], [7.498, 1.3, 8.135], [9.397, 0.483, 10.208], [8.402, 5.485, 7.651], [2.79, 1.639, 12.745], [0.429, 5.288, 8.223], [8.08, 0.693, 11.127], [3.124, 0.401, 6.909], [3.268, 7.054, 7.647], [2.379, 0.737, 17.158], [1.864, 5.477, 12.515], [5.014, 7.281, 12.363], [9.973, 4.476, 5.931], [3.981, 7.004, 11.154], [3.875, 10.511, 10.955], [5.882, 6.712, 7.475], [9.68, 6.82, 11.427], [9.337, 8.284, 11.841], [7.082, 10.12, 10.294], [1.796, 0.036, 7.779], [5.55, 1.588, 6.358], [4.544, 6.226, 8.233], [1.33, 0.088, 11.026], [3.195, 3.532, 8.325], [9.368, 6.59, 9.846], [8.209, 4.649, 13.189], [0.477, 1.664, 13.256], [0.642, 6.298, 11.89], [1.057, 1.199, 8.673], [6.973, 10.341, 8.684], [4.412, 6.795, 5.349], [4.245, 4.676, 7.851], [9.366, 8.758, 5.497], [4.045, 2.17, 8.434], [3.172, 5.596, 11.457], [7.913, 9.271, 6.077], [8.308, 4.665, 6.253], [7.144, 5.593, 5.45], [2.264, 9.379, 8.824], [2.18, 3.434, 14.919], [2.872, 6.86, 6.069], [5.365, 10.351, 8.326], [4.755, 6.658, 9.784], [7.734, 9.245, 7.726], [5.16, 3.796, 10.788], [6.051, 6.814, 5.864], [0.173, 2.601, 10.795], [7.751, 3.126, 6.227], [6.191, 2.954, 11.622], [2.385, 2.35, 17.463], [5.142, 2.518, 16.462], [1.445, 3.934, 12.59], [1.903, 3.441, 7.313], [3.586, 8.316, 15.052], [0.908, 4.65, 6.79], [2.852, 8.155, 11.008], [4.103, 0.826, 12.354], [0.64, 10.018, 6.808], [0.274, 8.526, 6.316], [4.538, 0.976, 7.476], [0.348, 1.199, 10.132], [1.712, 7.989, 5.679], [7.454, 2.205, 10.932], [3.609, 0.398, 18.171], [2.201, 6.003, 20.58], [1.034, 3.758, 16.57], [10.174, 2.508, 20.374], [1.038, 10.508, 17.62], [2.202, 9.503, 20.583], [7.931, 2.722, 18.408], [5.595, 5.924, 18.245], [7.702, 5.983, 17.358], [9.702, 6.018, 18.284], [7.639, 3.546, 16.602], [3.668, 9.502, 21.98], [6.332, 0.759, 20.878], [7.447, 2.51, 20.581], [4.919, 6.008, 20.396], [6.332, 7.757, 20.879], [1.832, 9.753, 13.476], [4.962, 0.756, 22.353], [9.326, 3.49, 13.153], [7.778, 4.259, 22.397], [9.637, 10.072, 17.283], [6.211, 3.963, 18.785], [3.908, 7.616, 18.251], [7.444, 9.509, 20.584], [2.612, 6.007, 13.836], [3.667, 2.502, 21.98], [8.924, 2.507, 21.961], [10.216, 7.758, 22.328], [7.776, 0.76, 22.396], [10.173, 6.006, 20.373], [3.666, 6.002, 21.978], [4.919, 9.508, 20.397], [9.012, 8.164, 17.356], [4.463, 2.558, 18.278], [2.519, 7.752, 22.397], [7.293, 2.002, 14.528], [2.52, 4.252, 22.396], [4.963, 7.754, 22.354], [1.088, 0.752, 20.861], [8.954, 4.245, 18.895], [4.748, 6.853, 14.415], [1.087, 4.252, 20.859], [6.005, 0.979, 18.78], [2.519, 0.752, 22.401], [7.218, 7.784, 16.415], [8.924, 6.006, 21.961], [2.467, 6.177, 18.139], [5.505, 6.586, 16.346], [10.218, 4.254, 22.329], [5.414, 1.741, 12.403], [10.215, 0.757, 22.329], [4.963, 4.256, 22.355], [6.38, 7.801, 18.745], [4.92, 2.509, 20.398], [10.218, 2.352, 15.966], [6.641, 7.973, 14.45], [5.033, 9.427, 18.315], [6.184, 9.479, 16.702], [2.202, 2.501, 20.583], [9.285, 1.585, 14.416], [1.087, 7.753, 20.859], [8.923, 9.507, 21.961], [6.233, 3.525, 15.164], [7.446, 6.008, 20.582], [2.298, 5.482, 16.32], [0.885, 7.336, 18.64], [7.777, 7.757, 22.395], [6.332, 4.258, 20.879], [10.172, 9.507, 20.374], [4.628, 4.816, 14.686], [8.741, 0.909, 18.283], [8.519, 5.876, 12.201], [8.941, 10.372, 15.452], [1.463, 0.541, 12.71], [4.406, 10.279, 13.604], [6.748, 3.968, 12.808], [2.958, 4.834, 14.956], [6.512, 10.461, 14.662], [3.927, 4.666, 18.294], [8.382, 4.91, 16.239], [1.91, 2.731, 13.561], [0.131, 3.04, 12.243], [7.262, 8.362, 12.216], [3.726, 4.238, 10.725], [8.086, 0.233, 12.667], [1.056, 4.632, 18.561], [9.951, 5.137, 16.469], [2.834, 0.286, 15.682]]}, "run_times": ["melt and quench of 2 cells with the learned potential PET-MAD, 64 runs (160 atoms): 3,147 to 11,234 s each on 4 vCPUs (AMD EPYC, Intel Xeon).", "r²SCAN relaxation, 128 runs (160 atoms): 100 to 1,109 s each on 16 vCPUs (AMD EPYC, Intel Xeon).", "HSE06 single point, 4 runs (160 atoms): 388 to 697 s each on 16 vCPUs (AMD EPYC, Intel Xeon)."]}